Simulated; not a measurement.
{"formula": "SmCrTeO6", "space_group": "P-31c", "property": "Bader charges", "method": {"name": "r²SCAN+U (U = 1 eV on Cr), with Bader's analysis of the density", "program": "our DFT code", "known_error": "In our tests on ten compounds of lanthanides with 4f in the core, our DFT code's charge on the lanthanide was 0.03 to 0.08 e higher than VASP's, and no other element's differed by more."}, "notes": ["A Bader charge is not an oxidation state: in a salt it's usually smaller, and in an alloy it also counts how the atoms share the space.", "Our own script averages the atoms' charges, and gives any maximum of the density on a bond between two like atoms of a non-metal or metalloid to those atoms.", "The values leave out spin–orbit coupling.", "The remaining notes are on the crystal's structure and ground state.", "Sm is calculated as trivalent, with its 4f electrons held in the core, so their moment and levels are left out. Its PAW file is pslibrary's, regenerated with an added f projector that was set by agreement with VASP.", "Sm's empty 4f level may really lie below the conduction band, and narrow the gap.", "In our tests on oxides, the gap in r²SCAN with a U missed measured ones by 0.5 eV on average, and was about as often too wide as too narrow.", "The ground state's values with spin–orbit coupling are our DFT code's without it, plus the changes that VASP finds in r²SCAN+U, since our DFT code can't add it with our PAW files that hold 4f electrons in the core.", "r²SCAN+U can choose the wrong magnetic order, or give one to a crystal that really has none."], "structure": {"cell": {"a": 5.144, "c": 10.007}, "sites": [["Sm", "2b", 0, 0, 0], ["Cr", "2c", "1/3", "2/3", 0.25], ["Te", "2d", "2/3", "1/3", 0.25], ["O", "12i", 0.009, 0.3702, 0.6427]], "relaxed_in": "r²SCAN+U (U = 1 eV on Cr)", "starting_structure": "a calculated one from the Materials Project"}, "values": {"mean_charges_e": {"Sm": 2.35, "Cr": 1.89, "Te": 3.43, "O": -1.28}, "mean_basin_volumes_Å3": {"Sm": 15.9, "Cr": 7.7, "Te": 8.4, "O": 13.8}}, "ground_state": {"method": "r²SCAN+U", "program": "our DFT code", "energy_above_hull_meV_per_atom": 0, "magnetic_order_without_4f_moments": "antiferromagnetic"}, "run_times": {"this_property": ["Our DFT code, r²SCAN+U single point with Bader charges (36 atoms, 128 k-points, spin-polarised): 53 s on 16 vCPUs (AMD EPYC)."]}}